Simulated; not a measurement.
{"formula": "Ti2CrIn", "space_group": "P4/mmm", "property": "magnetic moments under pressure", "method": {"name": "r²SCAN, from cells of slightly less and more volume with the shape and atoms relaxed, at 0 K", "program": "dft", "known_error": "In our tests of r²SCAN on three strongly magnetic metals, the net moment's fall with pressure was within 12% of the measured one in two of them, but three times too small in YFe₂, and in 29 crystals whose d ln m/d ln V was 1 or more, another meta-GGA found no magnetic order in half, and typically differed by a factor of two in the rest."}, "notes": ["The remaining notes are on the crystal's structure and ground state.", "r²SCAN puts the magnetic metals Cr, Fe and Co too low in energy beside many of their compounds, so one that has been made can seem unstable, most of all where that element is among its competing phases.", "r²SCAN can give a metal moments that are too large, or that the real one lacks, and can choose the wrong order."], "values": {"log_moment_slope_with_log_volume": 3.42, "hydrostatic_bulk_modulus_GPa": 121}, "structure": {"cell": {"a": 3.188, "c": 6.493}, "sites": [["Ti", "2g", 0, 0, 0.2097], ["Cr", "1c", 0.5, 0.5, 0], ["In", "1d", 0.5, 0.5, 0.5]], "relaxed_in": "r²SCAN", "starting_structure": "a calculated one from the Alexandria database"}, "ground_state": {"method": "r²SCAN", "program": "dft", "energy_above_hull_meV_per_atom": 35, "magnetic_order": "antiferromagnetic"}, "notes_on_the_results": {"notes": ["With 2% less and more volume (steps of 0.02 in ln V), and the shape and atoms relaxed, in the same magnetic order, the pressure changes by +2.54 and −2.30 GPa, which is a bulk modulus of 121 GPa. Each 1% of volume changes a by 0.31% and c by 0.39%.", "The integral of the spin density's size, which is 0.65 μB per atom, changes by −6.66% when squeezed and by +7.03% when stretched, so d ln m/d ln V is 3.42."]}, "run_times": {"this_property": ["r²SCAN relaxation in a fixed cell, 5 runs (8 atoms, 676 k-points, spin-polarised): from 13 s (1 step) to 22 s (3 steps) on 16 vCPUs (Intel Xeon), summing to 79 s."]}}